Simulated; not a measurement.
{"formula": "Sc3Co5B2", "space_group": "P4/mbm", "property": "electric field gradients and quadrupole couplings", "method": {"name": "r²SCAN", "program": "dft", "known_error": "In our tests on 74 crystals, none a known magnet or with a U, 83 quadrupole couplings lay typically 10% from the measured ones, but small ones can be far off, and in four salts with nearly degenerate d orbitals Fe's Mössbauer splittings were mostly 1.6 to 3 times too large."}, "notes": ["The gradients are for atoms at rest. Vzz is the tensor's principal value of largest size. A coupling is the size of eQVzz/h, for the isotope's tabulated quadrupole moment Q (Stone, IAEA, INDC(NDS)-0833, 2021). A site's number counts its element's sites in the structure's order.", "The remaining notes are on the crystal's structure and ground state.", "r²SCAN puts the magnetic metals Cr, Fe and Co too low in energy beside many of their compounds, so one that has been made can seem unstable, most of all where that element is among its competing phases.", "r²SCAN can give a metal moments that are too large, or that the real one lacks, and can choose the wrong order."], "values": {"sites": {"Sc1": {"Vzz_1e21_V_per_m2": 1.13, "asymmetry": 0.0, "isotope": "45Sc", "quadrupole_coupling_size_MHz": 5.99, "highest_NQR_line_MHz": 1.28}, "Sc2": {"Vzz_1e21_V_per_m2": 2.79, "asymmetry": 0.33, "isotope": "45Sc", "quadrupole_coupling_size_MHz": 14.8, "highest_NQR_line_MHz": 3.14}, "Co1": {"Vzz_1e21_V_per_m2": 4.94, "asymmetry": 0.56, "isotope": "59Co", "quadrupole_coupling_size_MHz": 50.2, "highest_NQR_line_MHz": 10.4}, "Co2": {"Vzz_1e21_V_per_m2": 1.96, "asymmetry": 0.72, "isotope": "59Co", "quadrupole_coupling_size_MHz": 19.9, "highest_NQR_line_MHz": 4.02}, "B": {"Vzz_1e21_V_per_m2": 0.22, "asymmetry": 0.44, "Vzz_axis": "at right angles to c", "isotope": "11B", "quadrupole_coupling_size_MHz": 0.215, "highest_NQR_line_MHz": 0.111}}}, "structure": {"cell": {"a": 8.935, "c": 2.969}, "sites": [["Sc", "2a", 0, 0, 0], ["Sc", "4g", 0.1756, 0.6756, 0], ["Co", "2c", 0, 0.5, 0.5], ["Co", "8j", 0.07, 0.231, 0.5], ["B", "4g", 0.3812, 0.8812, 0]], "relaxed_in": "r²SCAN", "starting_structure": "a calculated one from the Alexandria database"}, "ground_state": {"method": "r²SCAN", "program": "dft", "energy_above_hull_meV_per_atom": 31, "magnetic_order": "ferrimagnetic", "kind_of_order_is_decided_in_this_method": false}, "notes_on_the_results": {"notes": ["By Löwdin's projections, B's p orbital along the axis of Vzz holds 0.96 electrons, and the two across it 0.96 each on average. These counts move charge from anions to cations, so they compare only between sites with like neighbours, and to about 0.03 electron. In our tests an imbalance of under 0.2 electron followed the gradient poorly.", "At Sc1, Sc2, Co1 and Co2, a coarser mesh of k-points may change the gradient by up to a quarter, or by 0.04 × 10²¹ V/m² where it is small.", "The gradients are those of the magnetic state, whose order, uneven filling of the orbitals or slight distortion can give a site a gradient or an asymmetry that the structure's symmetry forbids. Where it makes a site's atoms differ, the largest is given. Vzz runs from +1.08 to +1.13 at Sc1 and from +1.80 to +1.96 at Co2. An NQR line leaves out the hyperfine field of that order, which would split it."]}, "run_times": {"this_property": ["r²SCAN single point with electric field gradients, 2 runs (20 atoms, spin-polarised): 84 s (352 k-points) and 2.9 min (750 k-points) on 16 vCPUs (AMD EPYC).", "r²SCAN single point (20 atoms, 352 k-points, spin-polarised): 1.7 min on 16 vCPUs (AMD EPYC).", "Together these used 95 vCPU-minutes."]}}